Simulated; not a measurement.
{"formula": "CaMg(CO3)2", "space_group": "R-3", "property": "the electronic and static permittivities, Born charges and optical vibrations at Γ", "method": {"name": "the dielectric response, starting from the crystal as relaxed in revPBE+D3", "program": "our DFT code", "run_in": "revPBE+D3", "as_run": ["Our DFT code calculated the response to a field and the vibrations at Γ by perturbation theory in revPBE+D3, for the relaxed crystal."], "by_quantity": ["birefringence: revPBE+D3, of the electrons alone, at long wavelengths; in size", "refractive index: revPBE+D3, of the electrons alone, at long wavelengths"], "in_general": "Perturbation theory gives the electronic permittivity and, except in most magnets, the Born charges. Where it can't take the ground state's functional, another stands in. Harmonic vibrations give the ions' part. Against measurements, r²SCAN's electronic permittivity was typically 5% off (HSE06's 2%), at worst 31% high or 66% low, and the top frequency 3%. Across 120 crystals, r²SCAN's static permittivity was typically 4% off below 20, and 21% above. Our DFT code gives the electrons' response and force constants. A repeat uses VASP. Our own scripts take slopes where runs give only forces or Berry phases, impose symmetry and sum rules, find the modes, and apply Gonze and Lee's formulas."}, "notes": ["Our DFT code calculated the response to a field and the vibrations at Γ by perturbation theory in revPBE+D3, for the relaxed crystal."], "structure": {"cell": {"a": 4.847, "c": 15.993}, "sites": [["Ca", "3a", 0, 0, 0], ["Mg", "3b", 0, 0, 0.5], ["C", "6c", 0, 0, 0.2429], ["O", "18f", 0.0327, 0.282, 0.244]], "relaxed_in": "revPBE+D3", "starting_structure": "a measured one from the Crystallography Open Database"}, "values": {"electronic_permittivity": 2.75, "static_permittivity": 7.9, "refractive_index": 1.658, "birefringence": 0.19, "lowest_optical_vibration_at_Γ_in_cm⁻¹": 151, "highest_vibration_at_Γ_without_the_longitudinal_shift_in_cm⁻¹": 1411, "highest_vibration_at_Γ_with_the_longitudinal_shift_in_cm⁻¹": 1538}, "notes_on_the_results": {"notes": ["Electronic permittivity ε∞, with the ions held: 2.96 in the plane of a and b and 2.34 along c, with a mean of 2.75. Well below the gap and above the vibrations, the mean gives a refractive index of 1.658, and the birefringence is 0.190, with the lower index for a field along c.", "Born charges in e, as means over directions: Ca +2.49, Mg +2.29, C +2.17 (principal values +0.34, +3.08 and +3.08), O −1.52 (principal values −2.48, −1.28 and −0.80).", "Static permittivity, with the ions free and the cell held: 8.47 in the plane of a and b and 6.77 along c, with a mean of 7.90. Of the 5.16 that the ions add to the mean, 1.41 comes from the vibration at 152 cm⁻¹ (kinetic energy 61% O and 35% Ca), 1.32 from that at 341 cm⁻¹ (62% Mg and 33% O) and 0.98 from that at 151 cm⁻¹ (67% O and 27% Ca). The polar vibrations' mean frequency, weighted by what each adds and taken over inverse squares, is 201 cm⁻¹.", "Optical vibrations at Γ, without the longitudinal shift, run from 151 to 1411 cm⁻¹, and number 27. The lowest one's kinetic energy is 67% O and 27% Ca, and the highest one's 74% C and 26% O. With the field that a long polar wave brings, the highest frequency in any direction is 1538 cm⁻¹."]}, "run_times": {"this_calculation": ["Our DFT code, revPBE+D3 DFPT Γ-point phonons, permittivity and Born charges with their ground state (10 atoms, 98 k-points): 27 s on 16 vCPUs (Intel Xeon)."]}}